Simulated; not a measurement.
{"formula": "Ba2Y2Zn8O13", "space_group": "Cm", "property": "spin–orbit splittings at the band edges", "method": {"name": "r²SCAN with spin–orbit coupling", "program": "dft", "known_error": "In our tests on 11 semiconductors with no atom heavier than tellurium, r²SCAN's split-off energies were typically 5% under the measured ones (in Carrier and Wei, arXiv:cond-mat/0403409), while its gaps are usually too narrow, and its spin splittings have had only one test against measurement (Sakano et al., arXiv:1205.3005)."}, "notes": ["The bands, and so the gap, were made self-consistent with spin–orbit coupling, with no atom moved.", "The remaining notes are on the crystal's structure and ground state.", "The gap of an oxide of Zn, Cd, In or tetravalent Sn in r²SCAN is often half the real one."], "caution": "The crystal's structure or ground state is in some doubt; see the notes after the results.", "values": {"r²SCAN_gap_without_the_coupling_eV": 2.08, "r²SCAN_gap_with_the_coupling_eV": 2.08, "valence_top_at": "Γ", "conduction_bottom_at": "Γ", "valence_spin_splitting_meV": 0, "valence_spin_splitting_coefficient_α_eV_Å": "under 0.05", "conduction_spin_splitting_meV": 0, "conduction_spin_splitting_coefficient_α_eV_Å": "under 0.05"}, "structure": {"cell": {"a": 10.97, "b": 6.388, "c": 10.146, "beta": 90.23}, "sites": [["Ba", "2a", 0, 0, 0], ["Ba", "2a", 0.3312, 0, 0.4948], ["Y", "2a", 0.3061, 0, 0.1337], ["Y", "2a", 0.9953, 0, 0.6271], ["Zn", "2a", 0.5038, 0, 0.785], ["Zn", "2a", 0.6582, 0, 0.5516], ["Zn", "2a", 0.6858, 0, 0.065], ["Zn", "2a", 0.8381, 0, 0.3066], ["Zn", "4b", 0.0712, 0.2502, 0.3147], ["Zn", "4b", 0.2509, 0.2391, 0.8078], ["O", "2a", 0.1717, 0, 0.281], ["O", "2a", 0.1905, 0, 0.7101], ["O", "2a", 0.6616, 0, 0.2515], ["O", "2a", 0.674, 0, 0.7493], ["O", "2a", 0.8258, 0, 0.4964], ["O", "4b", 0.0486, 0.2704, 0.5032], ["O", "4b", 0.2091, 0.2314, -0.0024], ["O", "4b", 0.4174, 0.2591, 0.2154], ["O", "4b", 0.4294, 0.2631, 0.7912]], "relaxed_in": "r²SCAN", "starting_structure": "a calculated one from the Materials Project"}, "ground_state": {"method": "r²SCAN", "program": "dft", "energy_above_hull_meV_per_atom": 45, "magnetic_order": "none"}, "notes_on_the_results": {"notes": ["Without the coupling, neither edge is a threefold level that lies clear of the other bands, so no split-off energy is given.", "Spins at the valence edge: the band's two branches lie within 1 meV of each other. Near Γ they have no splitting that is linear in k, or one with a coefficient under 0.05 eV Å. The fit gives about 0.025, which is too small to be resolved here.", "Spins at the conduction edge: the band's two branches lie within 1 meV of each other. Near Γ they have no splitting that is linear in k, or one with a coefficient under 0.05 eV Å. The fit gives about 0.008, which is too small to be resolved here.", "The remaining notes are on the crystal's structure and ground state.", "The crystal's relaxation moved far from the starting structure."]}, "run_times": {"this_property": ["r²SCAN+SOC single point with band energies (25 atoms, 30 k-points, with a search for the band edges over many further k-points): 2.2 min on 16 vCPUs (AMD EPYC)."]}}